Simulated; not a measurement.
{"material": "amorphous SiO₂/largely crystalline HfO₂ with an oxide layer of 50% Nb and 50% Ti", "family": "dipole layers between amorphous silica and largely crystalline hafnia", "design": {"dopant": "Nb", "codopant": "Ti", "share": 50}, "added_cations_1e14_per_cm2": {"Nb": 3.63, "Ti": 3.63}, "method": "Learned potentials made this structure. NEP89 quenched the two films, and PET-MAD relaxed them, and then, with every mass set to 25 u, melted the middle of the stack at 5000 K, held it at 3200 K for 4.5 ps, cooled it to 1400 K in 9 ps and then to 100 K, and relaxed it. r²SCAN at 500 eV (PAW, Γ point, dipole correction) then relaxed it for up to 12 steps, towards 0.12 eV/Å. Atoms tagged 0 stayed where the potentials put them, and those tagged 2 moved as one body. The undoped stacks' and crystalline oxides' values were calculated beforehand in the DFT code, with the same PAW files. A threshold shift is the vacuum step of a blank, which is the same stack with a layer of HfO₂, less this stack's.", "check_against_measurements": "This method missed its check: for six elements, differences between mean shifts were 0.32 V off, where 0.25 was allowed and predicting no change gives 0.44. That supports a large change's direction, and not its size. The other quantities are unchecked. No measured shift was compared for Nb. Measured with Ti alone, in other stacks: about +0.25 V for 1 nm of its oxide (Maeng et al., Applied Physics Letters 96, 082905, 2010).", "limits": "There is no silicon channel, gate metal or fixed charge, and the layer was put at the interface by hand. The potentials have no explicit long-range electrostatics. PET-MAD's energies favour large dipoles more than r²SCAN's do, so it probably exaggerates differences between layers. The slab's free faces can set its gap. The melt's height is fixed by an assumed volume for each oxide, which the added thickness mostly repeats.", "note": "This is one small glass. Its step scatters from glass to glass by 0.6 to 1.2 V, depending on the layer, so only the mean of many is a prediction. A state's shares are as the DFT code divides it among the atoms, and another division would give other shares.", "zero_of_the_shifts": "The blank only adds HfO₂ to HfO₂, which should shift nothing, yet its vacuum step lies 0.26 ± 0.05 V from that of the stack with no layer, for an unknown cause. So the zero of these shifts is unsure by about that much, and those from the blank were mostly more negative than the measured ones. This layer's mean shift is negative from the blank and positive from the stack with no layer, so the calculation doesn't show which way it moves a threshold.", "threshold_shift_of_all_cells_V": {"mean": -0.101, "standard_error": 0.06, "cells": 127, "mean_from_the_stack_with_no_layer": 0.162}, "r2SCAN": {"vacuum_step_hafnia_less_silica_eV": -0.883, "slab_gap_eV": 2.939, "highest_filled_state_shares": {"O": 0.95, "Si": 0.0, "Hf": 0.05, "Ti": 0.0, "Nb": 0.0}, "lowest_empty_state_shares": {"O": 0.31, "Si": 0.01, "Hf": 0.04, "Ti": 0.07, "Nb": 0.57}, "threshold_shift_V": -0.735, "largest_force_left_eV_per_angstrom": 0.087, "dopants": {"Nb": {"effective_coordination_number": 5.03, "oxygen_bond_angstrom": 1.942, "share_of_its_oxygens_on_Si": 0.3, "share_of_its_oxygens_on_Hf": 0.6}, "Ti": {"effective_coordination_number": 4.1, "oxygen_bond_angstrom": 1.835, "share_of_its_oxygens_on_Si": 0.38, "share_of_its_oxygens_on_Hf": 0.56}}, "Si_O_Si_bridges": 41, "oxygens_on_one_Si": 14, "O_O_bonds": 0}, "structure_from_the_learned_potentials": {"cell_angstrom": [10.5, 10.5, 30.0], "elements": "O O O O O O Si Si O Si Si O Si Si O O O Si O O O O O Si O Si O O O O O O Si O O Si Si Si O Si O O O O Si O O O Si O O Si Si Si O Si O O O Si O Si O O O Si O O O Si O O O Hf O Hf O O Hf O O O O O Hf Hf O O O O O O Hf O Hf O O O O Hf O O O O O O Hf Hf Hf Hf O O Hf O O O Hf Hf O O O Hf O O O Hf Hf Hf O Hf O O O Hf Hf O O Hf O O O O O Hf O O O Ti O O Nb O Ti Nb O O O Nb O O O Nb O O Ti O O O Ti O", "tags": "01001011010111000000111110000110010111011001010100001110001000111111111121122112221212221211211211112221111212112222212221212222212112111211211111111111111111111111111111", "positions_angstrom": [[6.141, 8.973, 7.707], [1.204, 5.567, 15.22], [9.391, 1.949, 9.467], [10.166, 5.298, 6.661], [0.678, 7.547, 10.207], [6.963, 2.756, 8.819], [8.352, 3.227, 9.615], [1.436, 9.416, 12.706], [1.742, 6.793, 5.889], [3.917, 8.708, 10.916], [8.683, 5.002, 7.267], [8.877, 0.296, 11.55], [8.342, 3.378, 12.79], [2.258, 8.829, 15.638], [5.403, 3.307, 6.861], [3.148, 7.397, 8.065], [1.824, 9.548, 8.39], [3.17, 6.574, 6.661], [3.683, 3.306, 8.839], [4.172, 9.455, 9.456], [4.922, 8.961, 12.15], [9.481, 2.268, 13.028], [9.013, 6.549, 11.562], [4.065, 3.259, 10.461], [7.464, 8.466, 12.199], [0.199, 6.823, 6.411], [8.494, 9.266, 6.983], [4.538, 7.1, 5.932], [6.724, 8.22, 5.411], [1.657, 3.758, 13.557], [3.223, 6.025, 13.508], [7.877, 6.436, 7.045], [0.592, 8.653, 8.977], [3.373, 1.443, 13.224], [10.077, 9.801, 9.46], [9.032, 0.406, 9.948], [0.032, 7.12, 11.642], [6.263, 9.125, 13.049], [7.638, 0.006, 9.221], [7.452, 6.897, 11.783], [3.378, 7.766, 16.037], [3.407, 5.007, 6.912], [8.854, 4.558, 8.84], [0.859, 5.986, 12.45], [5.357, 8.448, 6.35], [6.816, 2.936, 13.192], [4.016, 9.436, 6.692], [2.664, 3.1, 11.265], [8.147, 7.855, 6.201], [7.968, 3.675, 6.581], [6.979, 1.038, 6.874], [7.304, 10.127, 7.694], [2.834, 2.934, 12.878], [5.195, 6.016, 10.194], [6.318, 0.244, 13.192], [4.506, 4.257, 7.828], [0.11, 7.644, 7.813], [5.345, 5.358, 8.741], [6.477, 6.095, 12.834], [3.329, 9.028, 8.14], [9.567, 7.525, 5.433], [6.842, 2.643, 7.209], [8.2, 3.65, 11.179], [9.054, 0.028, 14.309], [2.467, 9.214, 11.46], [9.645, 0.669, 12.943], [4.749, 4.671, 11.003], [0.8, 8.412, 16.247], [6.664, 6.655, 10.391], [1.714, 5.401, 13.683], [2.207, 8.992, 14.042], [0.753, 0.389, 12.787], [10.322, 3.633, 24.587], [3.123, 9.243, 19.497], [8.948, 8.124, 19.18], [10.32, 10.323, 23.061], [5.071, 9.205, 22.774], [6.778, 5.325, 20.912], [4.822, 6.788, 20.494], [5.07, 6.483, 22.575], [5.071, 3.953, 22.765], [6.818, 3.634, 24.584], [8.6, 2.976, 18.985], [8.57, 9.208, 22.768], [5.075, 1.295, 20.42], [6.82, 5.072, 23.055], [10.323, 6.439, 24.526], [10.318, 1.19, 24.538], [6.701, 2.546, 20.552], [1.57, 9.203, 22.77], [10.375, 0.272, 20.908], [3.473, 5.238, 20.803], [1.57, 7.731, 24.158], [3.397, 2.572, 20.444], [3.479, 4.128, 19.185], [8.571, 3.958, 22.772], [8.702, 4.471, 13.913], [8.679, 8.864, 16.698], [3.085, 5.16, 17.361], [4.536, 6.585, 17.057], [5.078, 1.232, 22.577], [8.57, 6.486, 22.572], [3.317, 8.879, 24.589], [6.936, 0.024, 20.805], [3.496, 8.133, 21.041], [3.232, 0.18, 20.983], [6.808, 4.067, 19.206], [1.57, 2.484, 24.163], [8.319, 6.677, 20.469], [5.07, 7.732, 24.161], [10.069, 4.032, 17.02], [8.363, 5.418, 18.871], [10.323, 5.07, 23.055], [3.321, 6.437, 24.53], [1.575, 6.48, 22.572], [10.319, 8.88, 24.585], [3.32, 10.317, 23.06], [6.964, 9.419, 18.9], [6.82, 6.44, 24.529], [6.821, 8.881, 24.587], [8.572, 1.238, 22.577], [8.733, 0.374, 16.252], [1.572, 3.951, 22.768], [6.611, 7.848, 20.228], [3.322, 3.631, 24.586], [3.321, 5.069, 23.055], [8.57, 7.736, 24.157], [5.072, 2.486, 24.159], [3.323, 1.189, 24.53], [8.642, 1.364, 20.392], [1.566, 1.231, 22.58], [5.183, 5.343, 18.831], [10.042, 5.392, 20.756], [6.821, 10.324, 23.062], [8.458, 4.331, 15.886], [8.455, 0.289, 18.707], [4.275, 3.665, 13.381], [8.571, 2.485, 24.164], [4.024, 7.626, 18.712], [10.392, 2.78, 20.526], [6.825, 1.191, 24.537], [5.165, 1.994, 15.203], [5.016, 10.208, 19.111], [1.514, 1.539, 20.564], [0.38, 6.142, 18.069], [0.129, 8.463, 12.539], [2.673, 10.289, 16.249], [1.755, 1.151, 16.996], [7.935, 2.218, 15.853], [1.229, 8.664, 18.953], [6.121, 2.089, 16.702], [6.269, 7.848, 17.389], [4.937, 5.423, 13.658], [10.078, 4.26, 19.219], [6.79, 3.971, 17.064], [6.35, 8.517, 14.541], [8.221, 6.294, 15.912], [10.457, 7.911, 17.912], [6.653, 0.299, 16.986], [0.034, 0.883, 16.776], [1.463, 3.838, 18.832], [5.322, 1.806, 13.067], [2.065, 0.762, 18.764], [4.066, 7.113, 10.585], [1.425, 4.53, 16.73], [5.329, 5.707, 15.353], [5.137, 2.592, 18.453], [5.038, 2.115, 11.16], [7.357, 7.822, 15.942], [2.085, 2.864, 16.391]]}, "structure_after_r2SCAN": {"cell_angstrom": [10.5, 10.5, 30.0], "elements": "O O O O O O Si Si O Si Si O Si Si O O O Si O O O O O Si O Si O O O O O O Si O O Si Si Si O Si O O O O Si O O O Si O O Si Si Si O Si O O O Si O Si O O O Si O O O Si O O O Hf O Hf O O Hf O O O O O Hf Hf O O O O O O Hf O Hf O O O O Hf O O O O O O Hf Hf Hf Hf O O Hf O O O Hf Hf O O O Hf O O O Hf Hf Hf O Hf O O O Hf Hf O O Hf O O O O O Hf O O O Ti O O Nb O Ti Nb O O O Nb O O O Nb O O Ti O O O Ti O", "tags": "01001011010111000000111110000110010111011001010100001110001000111111111121122112221212221211211211112221111212112222212221212222212112111211211111111111111111111111111111", "positions_angstrom": [[6.141, 8.973, 7.707], [1.196, 5.796, 15.104], [9.391, 1.949, 9.467], [10.166, 5.298, 6.661], [0.699, 7.563, 10.193], [6.963, 2.756, 8.819], [8.351, 3.226, 9.603], [1.431, 9.517, 12.621], [1.742, 6.793, 5.889], [3.903, 8.741, 10.913], [8.683, 5.002, 7.267], [8.853, 0.335, 11.538], [8.333, 3.476, 12.745], [2.371, 9.106, 15.523], [5.403, 3.307, 6.861], [3.148, 7.397, 8.065], [1.824, 9.548, 8.39], [3.17, 6.574, 6.661], [3.683, 3.306, 8.839], [4.172, 9.455, 9.456], [4.87, 9.035, 12.164], [9.477, 2.368, 12.966], [8.995, 6.656, 11.512], [4.045, 3.3, 10.458], [7.411, 8.57, 12.068], [0.199, 6.823, 6.411], [8.494, 9.266, 6.983], [4.538, 7.1, 5.932], [6.724, 8.22, 5.411], [1.656, 3.863, 13.547], [3.213, 6.129, 13.398], [7.877, 6.436, 7.045], [0.592, 8.653, 8.977], [3.377, 1.546, 13.251], [10.077, 9.801, 9.46], [9.031, 0.41, 9.941], [0.021, 7.178, 11.614], [6.259, 9.23, 12.976], [7.638, 0.006, 9.221], [7.432, 6.991, 11.703], [3.523, 8.059, 15.873], [3.407, 5.007, 6.912], [8.854, 4.558, 8.84], [0.83, 6.001, 12.355], [5.357, 8.448, 6.35], [6.807, 3.066, 13.176], [4.016, 9.436, 6.692], [2.645, 3.15, 11.262], [8.147, 7.855, 6.201], [7.968, 3.675, 6.581], [6.979, 1.038, 6.874], [7.304, 10.127, 7.694], [2.826, 3.024, 12.876], [5.187, 6.05, 10.178], [6.337, 0.348, 13.107], [4.506, 4.257, 7.828], [0.11, 7.644, 7.813], [5.345, 5.358, 8.741], [6.484, 6.186, 12.763], [3.329, 9.028, 8.14], [9.567, 7.525, 5.433], [6.842, 2.643, 7.209], [8.172, 3.701, 11.138], [9.094, 0.158, 14.282], [2.437, 9.266, 11.37], [9.643, 0.771, 12.893], [4.718, 4.719, 10.993], [0.926, 8.672, 16.134], [6.656, 6.702, 10.316], [1.713, 5.508, 13.596], [2.281, 9.214, 13.93], [0.738, 0.482, 12.662], [10.408, 4.019, 24.419], [3.226, 9.58, 19.339], [9.092, 8.447, 19.073], [10.406, 10.71, 22.894], [5.157, 9.591, 22.606], [6.856, 5.68, 20.748], [4.915, 7.139, 20.326], [5.156, 6.869, 22.407], [5.157, 4.34, 22.597], [6.905, 4.02, 24.417], [8.685, 3.296, 18.846], [8.656, 9.595, 22.601], [5.144, 1.644, 20.265], [6.906, 5.458, 22.887], [10.409, 6.826, 24.359], [10.404, 1.576, 24.371], [6.776, 2.896, 20.403], [1.656, 9.59, 22.602], [10.473, 0.634, 20.732], [3.551, 5.607, 20.634], [1.656, 8.117, 23.991], [3.489, 2.933, 20.322], [3.555, 4.471, 19.054], [8.658, 4.344, 22.605], [8.74, 4.614, 13.806], [8.859, 9.118, 16.616], [3.115, 5.56, 17.286], [4.651, 6.887, 16.916], [5.164, 1.618, 22.41], [8.657, 6.872, 22.404], [3.404, 9.266, 24.421], [7.039, 0.38, 20.635], [3.595, 8.484, 20.876], [3.314, 0.537, 20.809], [6.9, 4.402, 19.067], [1.657, 2.87, 23.996], [8.407, 7.014, 20.318], [5.156, 8.119, 23.994], [10.156, 4.299, 16.915], [8.448, 5.744, 18.719], [10.409, 5.456, 22.888], [3.407, 6.823, 24.363], [1.661, 6.867, 22.405], [10.405, 9.267, 24.418], [3.406, 10.704, 22.893], [7.047, 9.755, 18.774], [6.906, 6.826, 24.362], [6.907, 9.268, 24.42], [8.658, 1.624, 22.41], [8.864, 0.649, 16.22], [1.658, 4.337, 22.601], [6.711, 8.19, 20.076], [3.408, 4.017, 24.418], [3.408, 5.456, 22.888], [8.656, 8.122, 23.989], [5.158, 2.872, 23.992], [3.409, 1.575, 24.362], [8.74, 1.708, 20.24], [1.653, 1.617, 22.413], [5.271, 5.655, 18.663], [10.131, 5.747, 20.609], [6.907, 10.71, 22.895], [8.547, 4.557, 15.784], [8.576, 0.61, 18.543], [4.262, 3.762, 13.344], [8.657, 2.872, 23.996], [4.17, 7.99, 18.541], [10.455, 3.138, 20.426], [6.911, 1.577, 24.37], [5.206, 2.169, 15.167], [5.116, 10.548, 18.965], [1.597, 1.918, 20.399], [0.476, 6.405, 17.96], [0.158, 8.506, 12.531], [2.791, 10.568, 16.12], [1.903, 1.474, 16.84], [8.03, 2.448, 15.77], [1.346, 8.967, 18.804], [6.209, 2.318, 16.628], [6.432, 8.089, 17.255], [4.928, 5.525, 13.573], [10.157, 4.589, 19.099], [6.877, 4.221, 16.933], [6.411, 8.636, 14.462], [8.35, 6.526, 15.792], [10.569, 8.191, 17.793], [6.753, 0.517, 16.869], [0.176, 1.231, 16.603], [1.542, 4.107, 18.723], [5.325, 1.905, 13.059], [2.164, 1.107, 18.606], [4.07, 7.147, 10.6], [1.504, 4.838, 16.644], [5.311, 5.823, 15.253], [5.209, 2.878, 18.318], [5.03, 2.173, 11.152], [7.541, 8.086, 15.838], [2.245, 3.203, 16.293]]}, "run_times": ["melt and quench of 2 cells with the learned potential PET-MAD, 64 runs (170 atoms): 3,146 to 6,176 s each on 4 vCPUs (AMD EPYC, Intel Xeon).", "r²SCAN relaxation, 128 runs (170 atoms): 121 to 944 s each on 16 vCPUs (AMD EPYC, Intel Xeon).", "HSE06 single point, 4 runs (170 atoms): 525 to 1,645 s each on 16 vCPUs (AMD EPYC, Intel Xeon)."]}